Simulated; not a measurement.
{"material": "amorphous SiO₂/largely crystalline HfO₂ with an oxide layer of 75% Al and 25% Ce", "family": "dipole layers between amorphous silica and largely crystalline hafnia", "design": {"dopant": "Al", "codopant": "Ce", "share": 25}, "added_cations_1e14_per_cm2": {"Al": 5.44, "Ce": 1.81}, "method": "Learned potentials made this structure. NEP89 quenched the two films, and PET-MAD relaxed them, and then, with every mass set to 25 u, melted the middle of the stack at 5000 K, held it at 3200 K for 4.5 ps, cooled it to 1400 K in 9 ps and then to 100 K, and relaxed it. r²SCAN at 500 eV (PAW, Γ point, dipole correction) then relaxed it for up to 12 steps, towards 0.12 eV/Å. Atoms tagged 0 stayed where the potentials put them, and those tagged 2 moved as one body. The undoped stacks' and crystalline oxides' values were calculated beforehand in the DFT code, with the same PAW files. A threshold shift is the vacuum step of a blank, which is the same stack with a layer of HfO₂, less this stack's.", "check_against_measurements": "This method missed its check: for six elements, differences between mean shifts were 0.32 V off, where 0.25 was allowed and predicting no change gives 0.44. That supports a large change's direction, and not its size. The other quantities are unchecked. Measured with Al alone, in other stacks: +40 mV for each 10¹⁴/cm² (Suarez-Segovia et al., IEEE Electron Device Letters), and +0.12 V for 0.56 nm of its oxide (Zheng et al., IEEE Transactions on Electron Devices, 2022). No measured shift was compared for Ce.", "limits": "There is no silicon channel, gate metal or fixed charge, and the layer was put at the interface by hand. The potentials have no explicit long-range electrostatics. PET-MAD's energies favour large dipoles more than r²SCAN's do, so it probably exaggerates differences between layers. The slab's free faces can set its gap. The melt's height is fixed by an assumed volume for each oxide, which the added thickness mostly repeats.", "note": "This is one small glass. Its step scatters from glass to glass by 0.6 to 1.2 V, depending on the layer, so only the mean of many is a prediction. A state's shares are as the DFT code divides it among the atoms, and another division would give other shares.", "zero_of_the_shifts": "The blank only adds HfO₂ to HfO₂, which should shift nothing, yet its vacuum step lies 0.26 ± 0.05 V from that of the stack with no layer, for an unknown cause. So the zero of these shifts is unsure by about that much, and those from the blank were mostly more negative than the measured ones. This layer's mean shift is negative from the blank and positive from the stack with no layer, so the calculation doesn't show which way it moves a threshold.", "threshold_shift_of_all_cells_V": {"mean": -0.021, "standard_error": 0.073, "cells": 122, "mean_from_the_stack_with_no_layer": 0.248}, "r2SCAN": {"vacuum_step_hafnia_less_silica_eV": -1.962, "slab_gap_eV": 0.509, "highest_filled_state_shares": {"O": 0.94, "Si": 0.01, "Hf": 0.01, "Al": 0.04, "Ce": 0.0}, "lowest_empty_state_shares": {"O": 0.05, "Si": 0.0, "Hf": 0.0, "Al": 0.0, "Ce": 0.94}, "threshold_shift_V": 0.574, "largest_force_left_eV_per_angstrom": 0.115, "dopants": {"Al": {"effective_coordination_number": 4.05, "oxygen_bond_angstrom": 1.784, "share_of_its_oxygens_on_Si": 0.47, "share_of_its_oxygens_on_Hf": 0.32}, "Ce": {"effective_coordination_number": 3.6, "oxygen_bond_angstrom": 2.122, "share_of_its_oxygens_on_Si": 0.14, "share_of_its_oxygens_on_Hf": 0.43}}, "Si_O_Si_bridges": 42, "oxygens_on_one_Si": 12, "O_O_bonds": 0}, "structure_from_the_learned_potentials": {"cell_angstrom": [10.5, 10.5, 29.0], "elements": "O O O Si O O Si Si O O O O O O Si O O Si Si O O O Si O O Si Si Si Si O O O Si Si O O O O O O O O O Si O Si O O O O O O Si Si Si O Si O Si O Si O O Si O Si Si O O O O O O O Hf O O O Hf O O O Hf O O O O Hf Hf Hf O Hf Hf Hf O Hf Hf O Hf O Hf Hf O O O Hf Hf O O O O O Hf O O O Hf O O O Hf Hf O Hf O Hf Hf O O O O O O O O O Hf O O O O O O O O Al Al O O O Al O O O O Al O Al Ce O O O Ce Al O", "tags": "001010111011001110000110000011110101011110001100110011000111111100001100212122211211121222112121112111212212211112122212222121111112221122221212111111111111111111111", "positions_angstrom": [[1.993, 1.491, 9.012], [4.124, 2.274, 7.615], [1.768, 9.669, 12.305], [9.264, 4.665, 6.09], [8.548, 8.802, 10.135], [5.684, 2.677, 5.583], [4.608, 9.844, 9.66], [2.356, 3.114, 12.598], [8.031, 0.752, 10.417], [8.797, 4.752, 7.645], [7.349, 8.873, 12.478], [1.428, 5.829, 9.83], [2.145, 7.383, 8.075], [10.11, 0.345, 8.767], [5.834, 5.499, 10.722], [0.724, 8.459, 15.951], [3.755, 3.226, 9.879], [0.971, 0.713, 8.004], [4.201, 2.12, 6.009], [4.209, 0.537, 5.647], [8.827, 8.846, 6.1], [5.747, 3.554, 14.74], [8.695, 10.244, 9.359], [0.707, 1.694, 6.721], [6.186, 9.282, 6.079], [2.077, 8.446, 6.842], [9.853, 7.606, 6.41], [4.667, 9.713, 6.468], [4.613, 2.255, 10.907], [7.46, 9.748, 14.861], [10.127, 3.269, 14.358], [6.641, 4.729, 9.44], [0.854, 7.152, 9.039], [2.3, 4.907, 14.923], [7.365, 2.613, 7.714], [2.637, 7.198, 11.739], [4.688, 10.034, 8.056], [3.257, 9.112, 10.111], [1.772, 4.454, 16.441], [0.798, 8.309, 10.185], [3.786, 2.362, 12.283], [10.065, 7.369, 8.036], [2.804, 2.816, 5.436], [7.881, 3.848, 8.632], [4.572, 0.782, 10.327], [7.798, 2.26, 10.964], [1.689, 9.894, 7.447], [1.978, 3.761, 7.713], [1.305, 6.074, 14.467], [6.799, 6.802, 10.93], [3.549, 8.567, 6.167], [7.71, 10.076, 8.103], [7.227, 0.253, 16.07], [2.72, 5.799, 10.888], [2.926, 2.761, 8.582], [8.186, 3.61, 5.417], [1.425, 3.113, 6.328], [5.892, 9.065, 10.229], [5.375, 4.92, 13.994], [8.168, 4.076, 15.904], [7.176, 8.38, 10.936], [8.444, 2.463, 12.373], [6.194, 2.595, 11.013], [2.099, 8.628, 11.138], [9.304, 6.249, 5.674], [7.235, 2.443, 6.092], [7.643, 9.903, 6.493], [7.726, 0.898, 5.801], [8.623, 3.198, 9.89], [1.091, 2.182, 12.279], [0.268, 4.088, 5.757], [0.856, 7.983, 5.858], [8.42, 4.778, 23.53], [9.53, 8.264, 19.907], [1.876, 3.025, 23.154], [1.814, 1.506, 19.319], [8.418, 1.278, 23.526], [0.405, 10.026, 21.769], [9.791, 8.275, 22.056], [1.686, 9.997, 17.867], [4.463, 10.04, 18.088], [0.403, 3.027, 21.767], [5.522, 8.258, 18.089], [7.037, 10.098, 17.586], [9.554, 4.718, 19.838], [3.128, 10.033, 21.571], [4.28, 8.277, 19.885], [1.877, 10.026, 23.156], [1.877, 6.524, 23.15], [7.128, 6.525, 23.158], [4.282, 1.291, 19.945], [3.039, 3.047, 19.532], [4.543, 8.278, 22.053], [2.947, 10.024, 19.447], [3.171, 8.278, 23.522], [8.244, 9.968, 19.424], [8.293, 6.475, 19.388], [7.023, 6.132, 17.545], [7.124, 3.025, 23.155], [8.24, 1.546, 15.966], [8.325, 3.032, 19.388], [0.534, 4.96, 17.918], [0.728, 1.276, 23.582], [9.729, 6.533, 17.993], [3.171, 4.775, 23.521], [9.791, 1.276, 22.055], [0.334, 1.029, 17.99], [5.98, 8.279, 23.583], [5.653, 3.024, 21.765], [3.539, 9.224, 14.344], [9.545, 1.299, 19.815], [6.819, 3.07, 17.794], [5.544, 1.311, 18.242], [3.129, 6.527, 21.567], [1.725, 6.655, 17.856], [5.655, 6.527, 21.768], [4.538, 1.275, 22.055], [0.73, 4.778, 23.58], [1.786, 8.312, 19.697], [8.379, 10.026, 21.572], [7.126, 10.026, 23.155], [9.789, 4.776, 22.055], [8.421, 8.276, 23.528], [5.625, 4.762, 18.354], [0.73, 8.273, 23.581], [2.956, 6.589, 19.448], [0.486, 8.284, 18.022], [7.039, 4.748, 19.743], [5.882, 1.234, 16.125], [10.1, 8.449, 13.642], [4.306, 4.794, 19.961], [8.377, 6.526, 21.572], [0.405, 6.525, 21.761], [5.979, 4.776, 23.58], [7.049, 1.252, 19.575], [1.804, 4.653, 19.426], [4.542, 4.776, 22.051], [5.977, 1.275, 23.581], [3.124, 3.021, 21.568], [3.17, 1.277, 23.531], [4.475, 6.482, 18.07], [8.375, 3.029, 21.571], [3.888, 5.482, 14.558], [5.657, 10.027, 21.762], [9.771, 0.418, 13.534], [10.004, 2.169, 13.07], [0.024, 7.198, 14.826], [5.517, 8.268, 16.138], [4.351, 3.058, 18.008], [0.443, 1.34, 16.082], [7.712, 5.779, 15.815], [9.893, 3.07, 17.763], [2.388, 3.479, 14.166], [6.376, 6.086, 14.608], [2.396, 4.547, 11.823], [9.646, 2.73, 15.872], [5.572, 4.969, 12.326], [6.878, 2.856, 15.874], [1.203, 10.004, 14.311], [9.6, 9.924, 17.948], [9.034, 6.72, 15.438], [7.067, 8.21, 19.382], [5.201, 8.256, 14.188], [8.671, 9.49, 13.528], [4.272, 5.807, 10.278]]}, "structure_after_r2SCAN": {"cell_angstrom": [10.5, 10.5, 29.0], "elements": "O O O Si O O Si Si O O O O O O Si O O Si Si O O O Si O O Si Si Si Si O O O Si Si O O O O O O O O O Si O Si O O O O O O Si Si Si O Si O Si O Si O O Si O Si Si O O O O O O O Hf O O O Hf O O O Hf O O O O Hf Hf Hf O Hf Hf Hf O Hf Hf O Hf O Hf Hf O O O Hf Hf O O O O O Hf O O O Hf O O O Hf Hf O Hf O Hf Hf O O O O O O O O O Hf O O O O O O O O Al Al O O O Al O O O O Al O Al Ce O O O Ce Al O", "tags": "001010111011001110000110000011110101011110001100110011000111111100001100212122211211121222112121112111212212211112122212222121111112221122221212111111111111111111111", "positions_angstrom": [[1.993, 1.491, 9.012], [4.124, 2.274, 7.615], [1.99, 9.798, 12.126], [9.264, 4.665, 6.09], [8.622, 8.768, 10.05], [5.684, 2.677, 5.583], [4.667, 9.827, 9.645], [2.501, 3.139, 12.56], [8.112, 0.718, 10.459], [8.797, 4.752, 7.645], [7.566, 8.835, 12.414], [1.436, 5.834, 9.836], [2.145, 7.383, 8.075], [10.11, 0.345, 8.767], [5.874, 5.523, 10.662], [1.049, 8.556, 15.769], [3.794, 3.213, 9.867], [0.971, 0.713, 8.004], [4.201, 2.12, 6.009], [4.209, 0.537, 5.647], [8.827, 8.846, 6.1], [6.011, 3.659, 14.663], [8.718, 10.24, 9.336], [0.707, 1.694, 6.721], [6.186, 9.282, 6.079], [2.077, 8.446, 6.842], [9.853, 7.606, 6.41], [4.667, 9.713, 6.468], [4.676, 2.234, 10.863], [7.816, 9.827, 14.701], [10.382, 3.39, 14.144], [6.656, 4.731, 9.411], [0.854, 7.152, 9.039], [2.567, 4.939, 14.853], [7.365, 2.613, 7.714], [2.643, 7.211, 11.73], [4.688, 10.034, 8.056], [3.37, 8.984, 10.025], [2.165, 4.461, 16.39], [0.84, 8.336, 10.162], [3.932, 2.391, 12.275], [10.065, 7.369, 8.036], [2.804, 2.816, 5.436], [7.881, 3.848, 8.632], [4.549, 0.744, 10.347], [7.864, 2.245, 10.948], [1.689, 9.894, 7.447], [1.978, 3.761, 7.713], [1.527, 6.09, 14.46], [6.839, 6.823, 10.869], [3.549, 8.567, 6.167], [7.71, 10.076, 8.103], [7.632, 0.373, 15.869], [2.753, 5.826, 10.861], [2.926, 2.761, 8.582], [8.186, 3.61, 5.417], [1.425, 3.113, 6.328], [5.977, 9.122, 10.27], [5.586, 4.997, 13.899], [8.479, 4.249, 15.71], [7.276, 8.376, 10.876], [8.521, 2.5, 12.353], [6.261, 2.55, 10.944], [2.18, 8.631, 11.055], [9.304, 6.249, 5.674], [7.235, 2.443, 6.092], [7.643, 9.903, 6.493], [7.726, 0.898, 5.801], [8.657, 3.189, 9.866], [1.265, 2.185, 12.205], [0.268, 4.088, 5.757], [0.856, 7.983, 5.858], [8.975, 4.898, 23.3], [10.067, 8.378, 19.667], [2.431, 3.145, 22.924], [2.336, 1.646, 19.05], [8.973, 1.398, 23.295], [0.96, 10.146, 21.538], [10.346, 8.395, 21.825], [2.148, 10.119, 17.64], [4.954, 10.154, 17.892], [0.958, 3.147, 21.536], [6.018, 8.341, 17.876], [7.5, 10.232, 17.394], [10.094, 4.846, 19.618], [3.683, 10.153, 21.34], [4.811, 8.387, 19.665], [2.432, 10.146, 22.926], [2.432, 6.644, 22.919], [7.683, 6.645, 22.927], [4.796, 1.431, 19.729], [3.544, 3.186, 19.302], [5.098, 8.398, 21.822], [3.444, 10.158, 19.212], [3.726, 8.398, 23.292], [8.742, 10.094, 19.207], [8.776, 6.62, 19.156], [7.423, 6.354, 17.34], [7.679, 3.145, 22.924], [8.624, 1.68, 15.751], [8.811, 3.138, 19.171], [0.969, 5.08, 17.839], [1.283, 1.397, 23.352], [10.155, 6.644, 17.718], [3.726, 4.895, 23.29], [10.346, 1.396, 21.824], [0.813, 1.158, 17.761], [6.535, 8.4, 23.352], [6.208, 3.145, 21.534], [3.812, 9.323, 14.105], [10.079, 1.429, 19.594], [7.293, 3.154, 17.623], [6.035, 1.423, 18.058], [3.684, 6.647, 21.336], [2.155, 6.758, 17.69], [6.21, 6.648, 21.537], [5.093, 1.395, 21.824], [1.285, 4.899, 23.35], [2.314, 8.452, 19.478], [8.934, 10.146, 21.341], [7.681, 10.146, 22.924], [10.344, 4.896, 21.825], [8.976, 8.396, 23.298], [6.112, 4.882, 18.131], [1.285, 8.393, 23.35], [3.449, 6.718, 19.237], [0.952, 8.41, 17.817], [7.575, 4.888, 19.489], [6.282, 1.336, 15.935], [10.458, 8.548, 13.432], [4.857, 4.904, 19.74], [8.932, 6.646, 21.342], [0.96, 6.645, 21.53], [6.534, 4.896, 23.349], [7.566, 1.361, 19.39], [2.327, 4.8, 19.29], [5.097, 4.896, 21.82], [6.532, 1.395, 23.35], [3.679, 3.142, 21.337], [3.725, 1.398, 23.3], [4.923, 6.586, 17.845], [8.93, 3.15, 21.34], [4.11, 5.53, 14.458], [6.212, 10.147, 21.531], [9.975, 0.476, 13.362], [10.146, 2.229, 12.926], [0.313, 7.317, 14.663], [5.844, 8.444, 15.941], [4.841, 3.182, 17.781], [0.812, 1.465, 15.849], [8.013, 5.942, 15.581], [10.284, 3.199, 17.552], [2.604, 3.5, 14.122], [6.594, 6.183, 14.459], [2.487, 4.572, 11.803], [10.005, 2.878, 15.69], [5.705, 4.98, 12.243], [7.246, 2.974, 15.677], [1.468, 10.179, 14.116], [10.069, 10.07, 17.727], [9.228, 6.983, 15.135], [7.584, 8.342, 19.18], [5.49, 8.388, 13.999], [8.962, 9.495, 13.364], [4.306, 5.841, 10.257]]}, "run_times": ["melt and quench of 2 cells with the learned potential PET-MAD, 64 runs (165 atoms): 2,062 to 5,563 s each on 4 vCPUs (AMD EPYC, Intel Xeon).", "r²SCAN relaxation, 128 runs (165 atoms): 349 to 7,947 s each on 16 vCPUs (AMD EPYC, Intel Xeon).", "HSE06 single point, 4 runs (165 atoms): 695 to 924 s each on 16 vCPUs (AMD EPYC)."]}